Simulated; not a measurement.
{"formula": "Rb3Er(PO4)2", "space_group": "P-3m1", "property": "dielectric response", "method": {"name": "r²SCAN perturbation theory, at 0 K", "program": "our DFT code", "known_error": "In our tests against measurements, in r²SCAN, electronic permittivities of main-group and closed-shell compounds were typically 4% too high (65 crystals), and static ones under 20 were 4% off (85, mostly measured at room temperature); in oxides with 4f in the core, three electronic ones were within 7% and four static ones under 30 were 1 to 22% off."}, "notes": ["The indices and the reflectance, at normal incidence, hold well below the gap and above the vibrations, and the polarisability is by Clausius and Mossotti's relation. A single permittivity is a mean over directions, and the single index and the reflectance follow from the mean electronic permittivity. The principal indices are listed lowest first, and the birefringence is their spread.", "Tensors have x along a and y in the plane of a and b, and a Born tensor is that of the atom at its site's listed position, with a row for each direction of the field. An element's sites are numbered in the structure's order.", "The listed frequencies are harmonic, at Γ and transverse, with each degenerate set given once, and a negative one is imaginary. Stability away from Γ wasn't calculated.", "The remaining notes are on the crystal's structure and ground state.", "Er is calculated as trivalent, with its 4f electrons held in the core, so their moment and levels are left out. Its PAW file is pslibrary's, regenerated with an added f projector that was set by agreement with VASP.", "The gap in r²SCAN is usually too narrow, but the 4f levels that are left out, above all Pr's and Tb's, can really lie inside a wide gap, and make the real one narrower still."], "caution": "Some of these results are doubtful; see the notes after them.", "values": {"static_permittivity": 10.9, "electronic_permittivity": 2.65, "ionic_permittivity": 8.2, "refractive_index": 1.63, "principal_refractive_indices": [1.605, 1.638, 1.638], "birefringence": 0.033, "reflectance_below_the_gap": 0.057, "electronic_polarisability_Å3_per_formula_unit": 19.0, "static_permittivity_tensor": [[11.9, 0, 0], [0, 11.9, 0], [0, 0, 8.7]], "electronic_permittivity_tensor": [[2.68, 0, 0], [0, 2.68, 0], [0, 0, 2.58]], "born_charges_e": [{"site": "Rb1", "mean": 1.28, "tensor": [[1.26, 0, 0], [0, 1.26, 0], [0, 0, 1.33]]}, {"site": "Rb2", "mean": 1.24, "tensor": [[1.22, 0, 0], [0, 1.22, 0], [0, 0, 1.27]]}, {"site": "Er", "mean": 4.11, "tensor": [[4.33, 0, 0], [0, 4.33, 0], [0, 0, 3.65]]}, {"site": "P", "mean": 3.59, "tensor": [[3.72, 0, 0], [0, 3.72, 0], [0, 0, 3.33]]}, {"site": "O1", "mean": -1.66, "tensor": [[-1.28, 0, 0], [0, -1.28, 0], [0, 0, -2.42]]}, {"site": "O2", "mean": -1.95, "tensor": [[-2.55, 0.69, -0.75], [0.69, -1.75, 0.43], [-0.6, 0.35, -1.55]]}], "infrared_active_frequencies_cm-1": [40, 71, 96, 107, 134, 197, 218, 386, 532, 576, 970, 970, 1095], "permittivity_that_each_adds": [3.14, 0.65, 0.71, 0.38, 0.0, 2.15, 0.5, 0.04, 0.05, 0.05, 0.03, 0.4, 0.1], "other_optical_frequencies_cm-1": [-16, 84, 122, 163, 188, 203, 220, 411, 550, 579, 974, 995, 1148], "highest_polar_longitudinal_frequency_cm-1": 1165}, "structure": {"cell": {"a": 5.669, "c": 8.073}, "sites": [["Rb", "1a", 0, 0, 0], ["Rb", "2d", "1/3", "2/3", 0.2485], ["Er", "1b", 0, 0, 0.5], ["P", "2d", "1/3", "2/3", 0.7241], ["O", "2d", "1/3", "2/3", 0.9116], ["O", "6i", 0.1848, 0.8152, 0.6577]], "relaxed_in": "r²SCAN", "starting_structure": "a calculated one from the Open Quantum Materials Database"}, "ground_state": {"method": "r²SCAN", "program": "our DFT code", "energy_above_hull_meV_per_atom": 0, "magnetic_order_without_4f_moments": "none"}, "notes_on_the_results": {"notes": ["Of the 8.20 that the ions add to the mean permittivity, 3.14 comes from the vibration at 40 cm⁻¹ (kinetic energy 84% Rb), 2.15 from that at 197 cm⁻¹ (50% O, 36% Er and 11% P) and 0.71 from that at 96 cm⁻¹ (64% Rb, 17% Er and 13% O).", "The lowest optical vibration's kinetic energy is 71% O and 26% Rb, and the highest one's 57% O and 43% P.", "The lowest frequency is too near zero to tell whether the crystal would distort, since for such a vibration a real one under 28 cm⁻¹ can't be told from an imaginary one.", "By site, the lowest vibration's kinetic energy is 59% O2, 26% Rb2 and 12% O1.", "The structure's symmetry forbids piezoelectricity."]}, "run_times": {"this_property": ["Our DFT code, r²SCAN DFPT Γ-point phonons, permittivity and Born charges with their ground state (14 atoms, 48 k-points): 2.9 min on 16 vCPUs (Intel Xeon)."]}}